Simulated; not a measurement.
{"formula": "CaSiO3", "space_group": "P-1", "property": "vacancy", "of": {"defect": "O vacancy", "site": ["O", "2i", 0.2348, 0.1266, 0.5183], "charge": 0}, "method": {"name": "r²SCAN supercell, relaxed in a fixed cell", "program": "dft", "known_error": "In 25 pure metals the vacancy's energy was 0.3 eV from the measured one on average and up to 1.1 eV off, and O's in twelve oxides 0.8 eV and up to 1.9; no alloy or metallic compound was checked, and of magnetic compounds only two oxides, whose O vacancies were 0.3 and 0.9 eV too high."}, "notes": ["It is in a supercell of 90 atoms that repeats every 10.2 Å.", "In the compound the chemical potential of O is at most its element's, and wherever it is lower, the vacancy costs less by as much.", "Only the neutral defect was calculated, though in a crystal with a gap a charged one may cost less.", "An element's sites are numbered in the order in which the structure lists them.", "The remaining notes are on the crystal's structure and ground state.", "The gap in r²SCAN is typically 20 to 30% too narrow, by our tests."], "values": {"formation_energy_with_its_atom_put_in_its_element_eV": 5.88, "the_same_with_no_atom_moved_eV": 6.2, "element_as": "O₂ molecules", "change_of_net_moment_muB": 0.0}, "structure": {"cell": {"a": 7.075, "b": 7.32, "c": 7.925, "alpha": 103.42, "beta": 95.33, "gamma": 90.05}, "sites": [["Ca", "2i", 0.0289, 0.2509, 0.0054], ["Ca", "2i", 0.2602, 0.9235, 0.6996], ["Ca", "2i", 0.2633, 0.4293, 0.7039], ["Si", "2i", 0.2302, 0.5462, 0.3152], ["Si", "2i", 0.2308, 0.1119, 0.3149], ["Si", "2i", 0.4434, 0.7763, 0.103], ["O", "2i", 0.0346, 0.5634, 0.1983], ["O", "2i", 0.0357, 0.036, 0.1963], ["O", "2i", 0.2348, 0.1266, 0.5183], ["O", "2i", 0.2358, 0.6328, 0.5199], ["O", "2i", 0.2724, 0.3208, 0.2801], ["O", "2i", 0.2998, 0.731, 0.9288], ["O", "2i", 0.3298, 0.2267, 0.9021], ["O", "2i", 0.4063, 0.6293, 0.2296], ["O", "2i", 0.4075, 0.9877, 0.2273]], "relaxed_in": "r²SCAN", "starting_structure": "a measured one from the Crystallography Open Database"}, "ground_state": {"method": "r²SCAN", "program": "dft", "energy_above_hull_meV_per_atom": 0, "magnetic_order": "none"}, "notes_on_the_results": {"notes": ["Of the sites that DFT relaxed, the cheapest is O3.", "Relaxing moves the nearest atom, Si, by 0.20 Å inwards.", "The crystal's gap in r²SCAN is 5.57 eV, and the vacancy leaves 2.0 electrons in it, about 2.1 eV above the valence band.", "A learned potential (PET-OMat) gave DFT its first guesses, and found no other low minimum by pushing the atoms around this vacancy. Also relaxed: O5, 0.03 eV higher (its largest move is Si's 0.32 Å, its shortest new contact is Si–Si at 2.57 Å and its highest filled level lies about 1.0 eV above the valence band); O4, 0.16 eV higher (its largest move is Si's 0.21 Å and its highest filled level lies about 1.8 eV above the valence band); O8, 0.18 eV higher (its largest move is Si's 0.31 Å, its shortest new contact is Si–Si at 2.54 Å and its highest filled level lies about 0.9 eV above the valence band); O9, 0.21 eV higher; O6, 0.24 eV higher; O7, 0.36 eV higher; O1, 0.40 eV higher; O2, 0.42 eV higher."]}, "run_times": {"this_property": ["The learned potential PET-OMat, relaxations of a supercell with a vacancy (89 atoms, 9 defect positions): 4.0 min on 16 vCPUs (AMD EPYC).", "r²SCAN relaxation in a fixed cell, 13 runs (8 k-points): from 37 s (89 atoms, 6 steps) to 77 s (89 atoms, 5 steps) on 16 vCPUs (AMD EPYC), summing to 11 min.", "r²SCAN single point, 36 runs: from 14 s (30 atoms, 81 k-points) to 2.5 min (89 atoms, 3×3×3 k-mesh) on 16 vCPUs (AMD EPYC), summing to 31 min.", "r²SCAN single point (30 atoms, 24 k-points): 12 s on 4 vCPUs (AMD EPYC).", "Together these used 12 vCPU-hours.", "Its runs, timed or not, include those on the perfect crystal, but not any shared ones behind its element's energy."]}}